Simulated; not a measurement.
{"formula": "PdRu2O6", "space_group": "P321", "property": "Mössbauer parameters", "of": {"nucleus": "99Ru"}, "method": {"name": "r²SCAN", "program": "dft", "known_error": "In our tests its isomer shifts missed 11 measured ones by 0.06 mm/s on average, of a range of 1.9."}, "notes": ["The parameters are for atoms at rest. Velocities are for the γ ray of 89.4 keV. The coupling is eQVzz, for the excited level's tabulated quadrupole moment Q of +231 mb (Stone, IAEA, INDC(NDS)-0833, 2021). A site's number counts its element's sites in the structure's order.", "The hyperfine field rests on the calculated magnetic order, leaves out its orbital and dipolar parts, which can be as large, and isn't given as a value. In our tests on two oxides, with parallel spins, it was 0.9 and 2.9 times the measured one.", "The isomer shift is against Ru metal, from the density at the nucleus by a straight line that is fitted to the measured shifts of 11 sites. Four of those are complex ions, which we calculated in salts of our own choice. We haven't compared this nucleus's calculated couplings with measured ones.", "The gradients are those of the magnetic state, whose order, uneven filling of the orbitals or slight distortion can give a site a gradient or an asymmetry that the structure's symmetry forbids.", "The gradient at Ru depends on how its open d shell is filled, which spin–orbit coupling, left out here, can change. In our tests on four salts of Fe with nearly degenerate d orbitals, the splittings were mostly 1.6 to 3 times too large.", "The remaining notes are on the crystal's structure and ground state.", "Without a U, r²SCAN can turn an insulating oxide or halide with moments into a metal.", "r²SCAN can give a metal moments that are too large, or that the real one lacks, and can choose the wrong order."], "caution": "The crystal's structure or ground state is in some doubt; see the notes after the results.", "values": {"sites": {"Ru1": {"isomer_shift_mm_per_s": -0.23, "quadrupole_coupling_mm_per_s": 0.72, "Vzz_1e21_V_per_m2": 9.32, "asymmetry": 0.38, "Vzz_axis": "at 30° to its shortest bond (to O)", "contact_hyperfine_field_T": null}, "Ru2": {"isomer_shift_mm_per_s": -0.2, "quadrupole_coupling_mm_per_s": 0.67, "Vzz_1e21_V_per_m2": 8.66, "asymmetry": 0.53, "Vzz_axis": "at 50° to its shortest bond (to O)", "contact_hyperfine_field_T": null}}, "mean_isomer_shift_mm_per_s": -0.21}, "structure": {"cell": {"a": 8.636, "c": 4.338}, "sites": [["Pd", "1a", 0, 0, 0], ["Pd", "2d", "1/3", "2/3", 0.4955], ["Ru", "3e", 0.3514, 0, 0], ["Ru", "3f", 0.6867, 0, 0.5], ["O", "6g", 0.1058, 0.5697, 0.2474], ["O", "6g", 0.1067, 0.2287, 0.2412], ["O", "6g", 0.2124, 0.4373, 0.7412]], "relaxed_in": "r²SCAN", "starting_structure": "a calculated one from the Alexandria database"}, "ground_state": {"method": "r²SCAN", "program": "dft", "energy_above_hull_meV_per_atom": 38, "magnetic_order": "ferrimagnetic"}, "notes_on_the_results": {"notes": ["At Ru1 the calculation gives a contact hyperfine field of size 26.2 T.", "At Ru2 the calculation gives a contact hyperfine field of size 24.4 T.", "By Löwdin's projections, Ru1's d orbitals hold 6.19 electrons, and dxy + dx²−y² − (dxz + dyz)/2 − dz² is +0.29, with z along the axis of Vzz; Ru2's d orbitals hold 6.20 electrons, and dxy + dx²−y² − (dxz + dyz)/2 − dz² is +0.23, with z along the axis of Vzz. These counts move charge from anions to cations, so they compare only between sites with like neighbours, and to about 0.03 electron. A positive imbalance makes Vzz more positive, but uneven p orbitals, which aren't counted, often outweigh it.", "The remaining notes are on the crystal's structure and ground state.", "Its opposed Ru moments are equal, as in an antiferromagnet, and it counts as ferrimagnetic only because no symmetry relates their sites.", "The ground state leaves out spin–orbit coupling, which is strong on Ru, and can change or remove the moments, and with them the order and any gap."]}, "run_times": {"this_property": ["r²SCAN single point with electric field gradients, 2 runs (27 atoms, spin-polarised): 2.0 min (250 k-points) and 2.5 min (360 k-points) on 16 vCPUs (Intel Xeon).", "r²SCAN single point (27 atoms, 360 k-points, spin-polarised): 3.5 min on 16 vCPUs (Intel Xeon).", "Together these used 2.2 vCPU-hours."]}}